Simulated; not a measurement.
{"material": "amorphous Ga₆₃Zn₃₇ oxide", "family": "amorphous oxide semiconductors", "design": {"base": "Zn", "second": "Ga", "second_percent": 63, "third": null, "third_percent": 0, "fourth": null, "fourth_percent": 0}, "nominal_atomic_percent": {"Ga": 27.21, "O": 56.8, "Zn": 15.98}, "method": "The learned potential PET-MAD-S 1.6 cooled 6 melts of about 100 atoms (starting temperature 3000 to 3400 K) at 65 to 76 K/ps, with its pressure corrected to DFT's, to 45% of their starting temperature, and then to 300 K in a few ps. r²SCAN+rVV10 then relaxed each glass's atoms and volume at 0 K. Springs kept the hot anions from pairing. So fast a quench leaves more disorder than a real glass has, and the composition may really crystallise or unmix. VASP then calculated the cells in r²SCAN+rVV10 at one k-point, without spin. A cell counts as relaxed if no force is over 0.15 eV/Å. A learned potential proposes how the ions follow a strain or a field, and directions in which it slides are pinned. That can leave one cell's modulus a fifth too high. The moduli are Voigt's averages, an upper bound. Neighbours are counted within 1.32 times the cation's usual distance to its three nearest anions, and their means are over the cations. The mean bond length averages each kind of bond's median. The formation energy is from the elements' crystals and molecules, whose runs had their own cutoff and k-meshes, with no correction. The electrons' responses are plain r²SCAN's. ε∞ is from our DFT code, by perturbation theory on a 3×3×3 mesh, with the cells as VASP had relaxed them. The ions' part of κ is VASP's, with Born charges from a finite field at one k-point. The spectrum is VASP's, of independent electrons on a 3×3×3 mesh, with the empty bands raised by HSE06's shift. Tauc's line is fitted where α is 30,000 to 200,000 per cm, and no gap is given where it ends well below the cells' lowest transitions. The index is at 633 nm, from our DFT code's ε∞, with that spectrum's dispersion.", "check_against_measurements": {"summary": "Against measurements on dense films and bulk glasses of oxides and oxynitrides, this method's mean error, and its root-mean-square error in a change, were: density 1% low and 5% (45 cases); Young's modulus 18% low and 21% (29 cases); index 1% high and 3% (34 cases); dielectric constant κ 3% low and 37% (76 cases); Tauc gap 13% low and 23% (31 cases, and 1 with no value). Over amorphous materials of all sorts, they were 1% high and 2% for 50 bond lengths, and 1% high and 13% for 53 coordination numbers. No formation energy or thermal conductivity was compared. Those cases had ε∞ from VASP's finite field at one k-point, so the index and κ with our DFT code's ε∞ haven't been compared with measurements.", "properties": {"density": {"bar": "met", "least_change_taken_as_resolved": "12%"}, "Young's modulus": {"bar": "missed, with an error in a change of 21% (23% among films), against a bar of 11% and 64% for predicting no change", "least_change_taken_as_resolved": "26%"}, "refractive index": {"bar": "missed, with an error in a change of 4.1% among films, against a bar of 3.5% and 19% for predicting no change", "least_change_taken_as_resolved": "7%"}, "dielectric constant κ": {"bar": "missed, with an error in a change of 37% (45% among films), against a bar of 15% and 90% for predicting no change", "least_change_taken_as_resolved": "57%"}, "mean bond length": {"bar": "missed, with an error in a change of 2.7% among films, against a bar of 2% and 22% for predicting no change", "least_change_taken_as_resolved": "4%"}, "mean coordination number": {"bar": "missed, with an error in a change of 13% (15% among films), against a bar of 10% and 69% for predicting no change", "least_change_taken_as_resolved": "17%"}}}, "density_g_per_cm3": {"mean": 5.272, "standard_error": 0.058, "cells": 6}, "youngs_modulus_gpa": {"mean": 101.661, "standard_error": 4.247, "cells": 6}, "refractive_index": {"mean": 1.948, "standard_error": 0.004, "cells": 4}, "static_dielectric_constant": {"mean": 11.515, "standard_error": 0.207, "cells": 4}, "mean_coordination": {"mean": 4.335, "standard_error": 0.046, "cells": 6}, "mean_bond_length_angstrom": {"mean": 1.913, "standard_error": 0.005, "cells": 6}, "formation_energy_ev_per_atom": {"mean": -1.863, "standard_error": 0.007, "cells": 6}, "reuss_lower_bound_on_youngs_modulus_gpa": 95.36, "neighbours": {"Ga": {"O": {"number": 4.415, "median_distance_angstrom": 1.878}}, "O": {"Ga": {"number": 2.117, "median_distance_angstrom": 1.878}, "Zn": {"number": 1.178, "median_distance_angstrom": 1.976}}, "Zn": {"O": {"number": 4.198, "median_distance_angstrom": 1.976}}}, "notes_on_the_results": {"remarks": ["HSE06's highest filled and lowest empty levels at Γ, which may be a defect's, lie 3.31, 3.32, 3.17, 3.12 eV apart in the cells. It puts the six levels on each side of the gap 1.29 eV further apart, on average, than r²SCAN does.", "No Tauc gap is given, since the fitted line ends below the cells' lowest transitions.", "The cells' own indices are 1.958, 1.949, 1.940, 1.946, and those cells' mean density is 5.234 g/cm³."]}, "run_times": ["r²SCAN response to a field in our DFT code, 4 runs (97 to 102 atoms): 25 to 30 s each on one H100."]}